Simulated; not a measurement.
{"formula": "C5H6MnN8", "space_group": "Fdd2", "property": "band gap", "method": {"name": "HSE06, without phonons or spin–orbit coupling", "program": "dft", "known_error": "We have no test on such magnets, and in our tests on 44 magnetic insulators of 3d metals HSE06 missed the measured gap by 0.7 eV on average."}, "notes": ["HSE06's band edges were sought on its k-mesh, at points where the ground state's bands lie at or near their edges, and where its own levels pointed to a narrower gap. So a place that symmetry doesn't fix is usually taken from those bands, and is only rough.", "Coordinates of k are in the reciprocal axes of the conventional cell.", "The remaining notes are on the crystal's structure and ground state.", "r²SCAN makes azides too stable beside N₂. So an azide can seem stable though the real one would release energy by giving off N₂.", "r²SCAN+rVV10 can choose the wrong magnetic order, or give one to a crystal that really has none."], "caution": "The crystal's structure or ground state is in some doubt; see the notes after the results.", "structure": {"cell": {"a": 15.709, "b": 29.677, "c": 7.323}, "sites": [["Mn", "16b", 0.0201, 0.0565, -0.0001], ["C", "16b", 0.0555, 0.4343, 0.103], ["C", "16b", 0.061, 0.4321, 0.9127], ["C", "16b", 0.0814, 0.0502, 0.4002], ["C", "16b", 0.0861, 0.0492, 0.5887], ["C", "16b", 0.1056, 0.1726, 0.5748], ["N", "16b", 0.0089, 0.0598, 0.3121], ["N", "16b", 0.0168, 0.0568, 0.6903], ["N", "16b", 0.0206, 0.2298, 0.1733], ["N", "16b", 0.0382, 0.3784, 0.4784], ["N", "16b", 0.0712, 0.357, 0.364], ["N", "16b", 0.0855, 0.4904, 0.4999], ["N", "16b", 0.0911, 0.2348, 0.2106], ["N", "16b", 0.1037, 0.3351, 0.2501], ["H", "16b", 0.0685, 0.1499, 0.6609], ["H", "16b", 0.0688, 0.2037, 0.5615], ["H", "16b", 0.1121, 0.4287, 0.185], ["H", "16b", 0.1044, 0.2922, 0.9082], ["H", "16b", 0.1138, 0.1577, 0.44], ["H", "16b", 0.1129, 0.2928, 0.5689]], "relaxed_in": "r²SCAN+rVV10", "starting_structure": "a measured one from the Crystallography Open Database"}, "values": {"band_gap_eV": 2.19, "gap_type": "indirect, but nearly direct", "valence_top_at": "zone-boundary point k = (1, 1, 0)", "conduction_bottom_at": "zone-boundary point k = (0.5, 0.5, 0.5)", "least_direct_gap_eV": 2.21, "least_direct_gap_at": "near k = (0.17, 1, 0.53)"}, "ground_state": {"method": "r²SCAN+rVV10", "program": "dft", "energy_above_hull_meV_per_atom": 303, "band_gap_eV": 0.98, "magnetic_order": "antiferromagnetic"}, "notes_on_the_results": {"notes": ["The remaining notes are on the crystal's structure and ground state.", "Its volume ends 5% smaller than in the measured structure from which it began."]}, "run_times": {"this_property": ["HSE06 single point with band energies (80 atoms, 12 k-points, bands at 4 k-points, spin-polarised): 2.5 min on 32 vCPUs (AMD EPYC)."]}}